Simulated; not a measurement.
{"material": "amorphous Al₈₈Ti₁₂ oxide", "family": "optical oxide films and glasses", "design": {"base": "Al", "second": "Ti", "second_percent": 12, "third": null, "third_percent": 0, "fourth": null, "fourth_percent": 0}, "nominal_atomic_percent": {"Al": 34.38, "O": 60.94, "Ti": 4.69}, "method": "The learned potential PET-MAD-S 1.6 cooled 6 melts of about 99 atoms (starting temperature 3000 to 3300 K) at 66 to 73 K/ps, with its pressure corrected to DFT's, to 45% of their starting temperature, and then to 300 K in a few ps. r²SCAN+rVV10 then relaxed each glass's atoms and volume at 0 K. Springs kept the hot anions from pairing. So fast a quench leaves more disorder than a real glass has, and the composition may really crystallise or unmix. VASP then calculated the cells in r²SCAN+rVV10 at one k-point, without spin. A cell counts as relaxed if no force is over 0.15 eV/Å. A learned potential proposes how the ions follow a strain or a field, and directions in which it slides are pinned. That can leave one cell's modulus a fifth too high. The moduli are Voigt's averages, an upper bound. Neighbours are counted within 1.32 times the cation's usual distance to its three nearest anions, and their means are over the cations. The mean bond length averages each kind of bond's median. The formation energy is from the elements' crystals and molecules, whose runs had their own cutoff and k-meshes, with no correction. The electrons' responses are plain r²SCAN's. The spectrum is of independent electrons on a finer mesh, with the empty bands raised by HSE06's shift. Tauc's line is fitted where α is 30,000 to 200,000 per cm, and no gap is given where it ends well below the cells' lowest transitions. The index is at 633 nm, from ε∞ in a finite field, with that spectrum's dispersion.", "check_against_measurements": {"summary": "Against measurements on dense films and bulk glasses of oxides and oxynitrides, this method's mean error, and its root-mean-square error in a change, were: density 1% low and 5% (45 cases); Young's modulus 18% low and 21% (29 cases); index 1% high and 3% (34 cases); dielectric constant κ 3% low and 37% (76 cases); Tauc gap 13% low and 23% (31 cases, and 1 with no value). Over amorphous materials of all sorts, they were 1% high and 2% for 50 bond lengths, and 1% high and 13% for 53 coordination numbers. No formation energy or thermal conductivity was compared.", "properties": {"density": {"bar": "met", "least_change_taken_as_resolved": "12%"}, "Young's modulus": {"bar": "missed, with an error in a change of 21% (23% among films), against a bar of 11% and 64% for predicting no change", "least_change_taken_as_resolved": "26%"}, "refractive index": {"bar": "missed, with an error in a change of 4.1% among films, against a bar of 3.5% and 19% for predicting no change", "least_change_taken_as_resolved": "7%"}, "dielectric constant κ": {"bar": "missed, with an error in a change of 37% (45% among films), against a bar of 15% and 90% for predicting no change", "least_change_taken_as_resolved": "57%"}, "Tauc gap": {"bar": "missed, with an error in a change of 23%, against a bar of 9% and 39% for predicting no change", "least_change_taken_as_resolved": "26%"}, "mean bond length": {"bar": "missed, with an error in a change of 2.7% among films, against a bar of 2% and 22% for predicting no change", "least_change_taken_as_resolved": "4%"}, "mean coordination number": {"bar": "missed, with an error in a change of 13% (15% among films), against a bar of 10% and 69% for predicting no change", "least_change_taken_as_resolved": "17%"}}}, "density_g_per_cm3": {"mean": 3.298, "standard_error": 0.027, "cells": 6}, "youngs_modulus_gpa": {"mean": 166.942, "standard_error": 6.349, "cells": 6}, "refractive_index": {"mean": 1.775, "standard_error": 0.007, "cells": 4}, "static_dielectric_constant": {"mean": 9.964, "standard_error": 0.148, "cells": 4}, "tauc_gap_ev": {"mean": 4.307, "standard_error": 0.129, "cells": 4}, "mean_coordination": {"mean": 4.733, "standard_error": 0.022, "cells": 6}, "mean_bond_length_angstrom": {"mean": 1.829, "standard_error": 0.002, "cells": 6}, "formation_energy_ev_per_atom": {"mean": -3.239, "standard_error": 0.004, "cells": 6}, "reuss_lower_bound_on_youngs_modulus_gpa": 158.194, "neighbours": {"Al": {"O": {"number": 4.662, "median_distance_angstrom": 1.815}}, "O": {"Al": {"number": 2.627, "median_distance_angstrom": 1.815}, "Ti": {"number": 0.406, "median_distance_angstrom": 1.92}}, "Ti": {"O": {"number": 5.25, "median_distance_angstrom": 1.92}}}, "spectrum": {"note": "Near and below the gap it includes the defect states that so fast a quench leaves.", "photon_energy_ev": [3.3, 3.8, 4.3, 4.8, 5.3, 5.8, 6.3, 6.8, 7.3], "epsilon_2": [0.0, 0.0, 0.009, 0.109, 0.374, 0.767, 1.129, 1.204, 1.389]}, "notes_on_the_results": {"remarks": ["HSE06's highest filled and lowest empty levels at Γ, which may be a defect's, lie 4.29, 4.51, 3.91, 4.45 eV apart in the cells. It puts the six levels on each side of the gap 1.33 eV further apart, on average, than r²SCAN does.", "Tauc's line is fitted to the cells' mean r²SCAN spectrum of independent electrons, raised by that much, where α is 30,000 to 200,000 cm⁻¹. α first reaches 10,000 cm⁻¹ at 4.75 eV and 100,000 cm⁻¹ at 5.75 eV.", "The cells' own indices are 1.789, 1.767, 1.759, 1.785, and those cells' mean density is 3.303 g/cm³."]}, "run_times": ["melt and quench on the learned potential PET-MAD-S 1.6, 4 runs (100 atoms): 3,130 to 3,321 s each on 4 vCPUs (Intel Xeon).", "r²SCAN+rVV10 relaxation in VASP, 6 runs (97 to 100 atoms): 308 to 1,126 s each on 16 vCPUs (AMD EPYC).", "r²SCAN response to a field in VASP, 4 runs (97 to 100 atoms): 614 to 1,057 s each on 16 vCPUs (AMD EPYC, Intel Xeon).", "r²SCAN+rVV10 force constants in VASP, 4 runs (97 to 100 atoms): 489 to 650 s each on 16 vCPUs (AMD EPYC, Intel Xeon).", "r²SCAN+rVV10 elastic constants in VASP, 6 runs (97 to 100 atoms): 659 to 1,119 s each on 16 vCPUs (AMD EPYC, Intel Xeon).", "HSE06 levels in VASP, 4 runs (97 to 100 atoms): 71 to 108 s each on 16 vCPUs (AMD EPYC, Intel Xeon).", "r²SCAN optical spectrum in VASP, 4 runs (97 to 100 atoms): 251 to 524 s each on 16 vCPUs (AMD EPYC, Intel Xeon).", "melt and quench on the learned potential PET-MAD-S 1.6 (with VASP's single points, to correct its pressure), 2 runs (97 atoms): 5,460 to 5,465 s each on 4 vCPUs (AMD EPYC)."]}